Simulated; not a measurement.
{"material": "amorphous B₆₈Al₃₂ oxynitride with 38% N", "family": "silicate glasses and oxynitrides", "design": {"base": "B", "second": "Al", "second_percent": 32, "third": null, "third_percent": 0, "fourth": null, "fourth_percent": 0, "nitrogen": 38}, "nominal_atomic_percent": {"Al": 14.16, "B": 30.08, "N": 21.19, "O": 34.57}, "method": "One cell of this glass, which learned potentials quenched from the melt and DFT then relaxed. One cell's values scatter about the glass's. Springs kept the hot anions from pairing. So fast a quench leaves more disorder than a real glass has, and the composition may really crystallise or unmix. VASP then calculated the cells in r²SCAN+rVV10 at one k-point, without spin. A cell counts as relaxed if no force is over 0.15 eV/Å. A learned potential proposes how the ions follow a strain or a field, and directions in which it slides are pinned. That can leave one cell's modulus a fifth too high. The moduli are Voigt's averages, an upper bound. Neighbours are counted within 1.32 times the cation's usual distance to its three nearest anions, and their means are over the cations. The mean bond length averages each kind of bond's median. The formation energy is from the elements' crystals and molecules, whose runs had their own cutoff and k-meshes, with no correction. The electrons' responses are plain r²SCAN's. The spectrum is of independent electrons on a finer mesh, with the empty bands raised by HSE06's shift. Tauc's line is fitted where α is 30,000 to 200,000 per cm, and no gap is given where it ends well below the cells' lowest transitions. The index is at 633 nm, from ε∞ in a finite field, with that spectrum's dispersion.", "check_against_measurements": {"summary": "Against measurements on dense films and bulk glasses of oxides and oxynitrides, this method's mean error, and its root-mean-square error in a change, were: density 1% low and 5% (45 cases); Young's modulus 18% low and 21% (29 cases); index 1% high and 3% (34 cases); dielectric constant κ 3% low and 37% (76 cases); Tauc gap 13% low and 23% (31 cases, and 1 with no value). Over amorphous materials of all sorts, they were 1% high and 2% for 50 bond lengths, and 1% high and 13% for 53 coordination numbers. No formation energy or thermal conductivity was compared.", "properties": {"density": {"bar": "met", "least_change_taken_as_resolved": "12%"}, "Young's modulus": {"bar": "missed, with an error in a change of 21% (23% among films), against a bar of 11% and 64% for predicting no change", "least_change_taken_as_resolved": "26%"}, "refractive index": {"bar": "missed, with an error in a change of 4.1% among films, against a bar of 3.5% and 19% for predicting no change", "least_change_taken_as_resolved": "7%"}, "dielectric constant κ": {"bar": "missed, with an error in a change of 37% (45% among films), against a bar of 15% and 90% for predicting no change", "least_change_taken_as_resolved": "57%"}, "Tauc gap": {"bar": "missed, with an error in a change of 23%, against a bar of 9% and 39% for predicting no change", "least_change_taken_as_resolved": "26%"}, "mean bond length": {"bar": "missed, with an error in a change of 2.7% among films, against a bar of 2% and 22% for predicting no change", "least_change_taken_as_resolved": "4%"}, "mean coordination number": {"bar": "missed, with an error in a change of 13% (15% among films), against a bar of 10% and 69% for predicting no change", "least_change_taken_as_resolved": "17%"}}}, "atoms_in_the_cell": {"Al": 15, "B": 31, "N": 22, "O": 36}, "density_g_per_cm3": 2.481, "youngs_modulus_gpa": 110.6, "mean_coordination": 3.457, "mean_bond_length_angstrom": 1.578, "formation_energy_ev_per_atom": -2.042, "static_dielectric_constant": 6.141, "refractive_index": 1.729, "tauc_gap_ev": 5.114, "bulk_modulus_gpa": 80.353, "shear_modulus_gpa": 43.523, "electronic_dielectric_constant": 2.93, "hse06_gap_between_levels_at_gamma_ev": 5.017, "failures": [], "structure_from_the_learned_potential": {"cubic_cell_side_angstrom": 10.278, "positions_angstrom": {"Al": [[3.361, 3.083, 3.802], [5.736, 7.195, 6.46], [9.103, 6.393, 8.77], [4.451, 0.378, 5.132], [7.312, 9.108, 4.626], [1.206, 6.967, 0.753], [7.955, 4.001, 6.749], [0.394, 2.551, 2.308], [5.305, 0.842, 2.688], [2.007, 8.544, 4.748], [1.182, 0.948, 8.373], [1.052, 7.701, 7.74], [3.153, 3.863, 8.823], [10.111, 4.593, 4.715], [8.906, 8.485, 1.982]], "B": [[2.382, 4.211, 5.885], [9.165, 0.326, 6.184], [7.671, 6.103, 5.059], [7.195, 7.803, 0.291], [8.919, 0.602, 1.66], [1.11, 3.226, 9.976], [3.526, 5.99, 7.397], [5.298, 9.552, 0.533], [7.147, 2.421, 1.282], [6.195, 7.095, 2.174], [1.767, 6.384, 4.874], [6.023, 2.296, 6.407], [3.358, 6.715, 9.355], [5.93, 4.097, 4.715], [7.456, 4.254, 9.592], [7.188, 9.522, 7.165], [0.955, 9.662, 2.276], [9.625, 2.384, 4.88], [8.597, 0.71, 8.511], [9.903, 6.939, 5.967], [2.14, 4.548, 1.63], [9.088, 2.584, 0.005], [5.675, 5.641, 8.747], [3.791, 6.44, 1.414], [9.913, 0.035, 3.82], [4.004, 1.573, 7.649], [2.526, 9.966, 6.83], [4.502, 5.269, 2.84], [4.291, 1.432, 9.78], [6.334, 9.864, 9.294], [2.287, 0.399, 0.602]], "N": [[3.459, 5.158, 1.872], [4.98, 6.622, 2.35], [8.117, 9.682, 6.122], [3.073, 7.153, 0.375], [7.436, 10.19, 8.417], [4.206, 5.623, 8.781], [7.387, 7.489, 1.776], [6.154, 8.626, 10.076], [9.715, 0.935, 5.008], [7.002, 4.867, 5.321], [4.834, 4.337, 3.814], [5.205, 0.319, 9.788], [9.795, 3.148, 3.725], [7.771, 3.222, 0.211], [1.596, 4.978, 4.985], [1.021, 7.286, 5.829], [2.817, 0.876, 7.534], [4.298, 2.458, 8.752], [0.03, 3.017, 0.569], [10.209, 0.601, 2.379], [9.115, 6.139, 5.084], [3.18, 9.505, 5.671]], "O": [[2.069, 3.292, 2.486], [8.77, 9.241, 3.6], [1.306, 2.77, 8.695], [0.375, 8.319, 1.68], [6.893, 7.307, 4.991], [6.909, 2.716, 7.303], [9.084, 1.464, 9.509], [2.194, 4.025, 0.085], [8.156, 1.697, 1.918], [1.329, 9.432, 7.445], [1.07, 5.474, 1.656], [5.906, 2.216, 1.741], [2.457, 7.065, 3.937], [0.893, 9.488, 3.775], [3.983, 1.408, 3.718], [6.007, 8.86, 6.921], [9.425, 3.301, 6.031], [9.575, 0.766, 7.479], [2.208, 9.998, 1.796], [0.463, 6.885, 9.354], [8.16, 7.281, 9.828], [6.287, 4.916, 9.732], [9.473, 7.257, 7.267], [2.873, 3.022, 5.512], [2.708, 7.092, 8.152], [8.46, 9.831, 0.978], [3.309, 1.335, 0.481], [5.949, 10.18, 4.205], [5.932, 2.748, 5.132], [1.327, 0.222, 9.957], [6.398, 6.248, 7.791], [8.406, 4.687, 8.51], [4.182, 6.465, 6.304], [2.719, 4.721, 7.2], [5.031, 1.297, 6.644], [5.055, 9.639, 1.825]]}}, "structure_relaxed_by_dft": {"cubic_cell_side_angstrom": 10.281, "positions_angstrom": {"Al": [[3.392, 3.062, 3.775], [5.724, 7.199, 6.452], [9.115, 6.402, 8.785], [4.465, 0.372, 5.133], [7.322, 9.113, 4.631], [1.21, 6.986, 0.756], [7.971, 3.998, 6.773], [0.41, 2.557, 2.308], [5.294, 0.802, 2.672], [2.01, 8.56, 4.751], [1.165, 0.956, 8.369], [1.044, 7.717, 7.743], [3.128, 3.842, 8.815], [10.106, 4.6, 4.714], [8.906, 8.482, 1.997]], "B": [[2.376, 4.202, 5.87], [9.173, 0.338, 6.193], [7.672, 6.103, 5.055], [7.198, 7.778, 0.302], [8.916, 0.613, 1.669], [1.085, 3.243, 9.976], [3.525, 5.979, 7.395], [5.282, 9.51, 0.514], [7.138, 2.419, 1.268], [6.182, 7.137, 2.216], [1.776, 6.398, 4.874], [6.033, 2.285, 6.419], [3.347, 6.721, 9.355], [5.933, 4.1, 4.722], [7.447, 4.284, 9.616], [7.212, 9.503, 7.181], [0.954, 9.677, 2.281], [9.642, 2.394, 4.883], [8.598, 0.705, 8.536], [9.903, 6.964, 5.95], [2.157, 4.556, 1.611], [9.073, 2.586, 0.017], [5.671, 5.663, 8.759], [3.791, 6.456, 1.418], [9.917, 0.046, 3.824], [4.002, 1.575, 7.646], [2.527, 9.987, 6.825], [4.508, 5.267, 2.826], [4.317, 1.424, 9.789], [6.332, 9.821, 9.282], [2.306, 0.416, 0.616]], "N": [[3.473, 5.155, 1.846], [4.971, 6.641, 2.368], [8.134, 9.683, 6.131], [3.084, 7.171, 0.372], [7.458, 10.159, 8.442], [4.204, 5.631, 8.778], [7.38, 7.498, 1.803], [6.149, 8.576, 10.066], [9.72, 0.948, 5.013], [7.014, 4.864, 5.335], [4.849, 4.332, 3.802], [5.185, 0.266, 9.757], [9.803, 3.152, 3.724], [7.754, 3.229, 0.199], [1.581, 5.0, 5.006], [1.018, 7.318, 5.823], [2.797, 0.911, 7.511], [4.301, 2.45, 8.755], [0.017, 3.031, 0.574], [10.212, 0.609, 2.38], [9.116, 6.164, 5.066], [3.196, 9.498, 5.685]], "O": [[2.082, 3.284, 2.482], [8.777, 9.252, 3.611], [1.29, 2.787, 8.688], [0.37, 8.33, 1.681], [6.879, 7.312, 4.97], [6.923, 2.709, 7.316], [9.08, 1.453, 9.544], [2.185, 4.035, 0.078], [8.178, 1.733, 1.905], [1.325, 9.449, 7.462], [1.08, 5.492, 1.657], [5.901, 2.165, 1.716], [2.46, 7.081, 3.928], [0.897, 9.5, 3.787], [3.99, 1.383, 3.71], [6.023, 8.85, 6.933], [9.445, 3.329, 6.039], [9.576, 0.786, 7.491], [2.214, 9.999, 1.803], [0.468, 6.893, 9.363], [8.198, 7.273, 9.879], [6.298, 4.981, 9.774], [9.482, 7.237, 7.273], [2.863, 3.018, 5.476], [2.682, 7.077, 8.146], [8.44, 9.838, 1.005], [3.348, 1.332, 0.509], [5.956, 10.17, 4.198], [5.92, 2.745, 5.145], [1.345, 0.26, 9.965], [6.39, 6.249, 7.782], [8.408, 4.701, 8.53], [4.174, 6.459, 6.292], [2.735, 4.693, 7.195], [5.045, 1.277, 6.653], [5.058, 9.598, 1.815]]}}, "run_times": ["melt and quench on the learned potential PET-MAD-S 1.6 (with VASP's single points, to correct its pressure), 6 runs (95 to 104 atoms): 4,840 to 8,359 s each on 4 vCPUs (AMD EPYC).", "r²SCAN+rVV10 relaxation in VASP, 6 runs (95 to 104 atoms): 154 to 481 s each on 16 vCPUs (AMD EPYC, Intel Xeon).", "r²SCAN response to a field in VASP, 4 runs (95 to 104 atoms): 687 to 1,040 s each on 16 vCPUs (AMD EPYC).", "r²SCAN response to a field in VASP (again, by damped steps, as the Born charges had missed their sum rule) (104 atoms): 675 s on 16 vCPUs (Intel Xeon).", "r²SCAN+rVV10 force constants in VASP, 4 runs (95 to 104 atoms): 441 to 567 s each on 16 vCPUs (AMD EPYC).", "r²SCAN+rVV10 elastic constants in VASP, 5 runs (95 to 104 atoms): 520 to 950 s each on 16 vCPUs (AMD EPYC, Intel Xeon).", "HSE06 levels in VASP, 4 runs (95 to 104 atoms): 85 to 105 s each on 16 vCPUs (AMD EPYC, Intel Xeon).", "r²SCAN optical spectrum in VASP, 4 runs (95 to 104 atoms): 218 to 407 s each on 16 vCPUs (AMD EPYC, Intel Xeon).", "r²SCAN+rVV10 elastic constants in VASP, with no result: 988 s on 16 vCPUs (AMD EPYC)."]}